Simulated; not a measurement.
{"material": "amorphous Hf₂Nb₂O₉ on Si₃Ge", "family": "amorphous insulators on silicon, germanium and other cubic channels", "design": {"channel": "Si3Ge", "host": "Hf", "guest": "Nb", "share": 0.5, "nitrogen": 0}, "what": "one cell of amorphous Hf₂Nb₂O₉", "formula": "Hf16Nb16O72", "method": "Quenched from the melt with the learned potential PET-MAD, which also gave the vibrations, and relaxed with its cell in r²SCAN (our DFT code). The gap with vibrations is from one snapshot, so its difference from the gap at rest is noisy. A gap is at Γ. It passes over one filled level for every 20 anions, and up to as many empty ones that are spread over fewer than ten atoms. The number of empty levels that are passed over is 0 in r²SCAN, 0 in HSE06, and in dielectric-dependent PBE0 0 at rest and 4 in the snapshot. So those four gaps may not all end on the same level. With no empty level passed over in each, and the same filled ones, the gaps would be 3.79, 4.87, 5.71 and 5.00 eV. Our DFT code is version 0.2.0, and VASP is version 6.6.1, in our patched build r10. PET-MAD gives forces in two ways, as the gradient of its energy and by a quicker direct prediction, which needn't agree with it. This cell was quenched with the gradient, and the glasses in the method's own check against measurements with the direct forces. The optical permittivity is from r²SCAN in VASP.", "check_against_measurements": {"summary": "This method failed its check, against internal photoemission from one group on 12 channels and photoemission from seven groups on silicon. Between channels, a change in the insulator's conduction edge over the channel's valence edge was 0.68 eV off (root mean square), where 0.5 was allowed and predicting no change gives 0.70. A change of insulator was 0.69 eV off for electrons, against 0.64, and 0.87 for holes, against 0.92. Without silica, both were about twice as far off as predicting no change. Against internal photoemission, the conduction edges of insulators other than silica lay 0.5 eV too low on silicon, on average, and 0.5 eV too high on germanium. Barriers for holes were 0.7 eV too high on average, and Al₂O₃'s and HfO₂'s on silicon 0.9 to 2.3 eV too high. Nine of the alloy channels weren't compared, SiGe among them. The channel's gap, which the barrier for electrons subtracts, is unchecked, as are the density, the permittivity and the bonds.", "properties": {}}, "caveats": ["By our own rule, a cell is partly crystallised if its cations' strongest Bragg peak is over half a perfect crystal's. Glassy ones have 0.15 to 0.4 of it, and some lie between.", "The hybrid's gaps of these glasses can miss those of real films by about 2 eV either way. Silica's is 9.9 eV against a measured 8.9 (Afanas'ev and Stesmans, 2000)."], "quench_ps": 13.8, "partly_crystallised": false, "density_g_cm3": 5.807, "optical_permittivity_zz": 3.881, "gap_ev": {"r2scan": 3.792, "hse06": 4.873, "dielectric_dependent_pbe0": 5.714, "dielectric_dependent_pbe0_with_vibrations": null}, "cations": {"Hf": {"anions_around": 6.312, "median_bond_angstrom": 2.093}, "Nb": {"anions_around": 5.5, "median_bond_angstrom": 1.945}}, "largest_force_left_ev_angstrom": 0.219, "structure_from_learned_potential": {"lattice_angstrom": [[11.8, 0.0, 0.0], [0.0, 11.8, 0.0], [0.0, 0.0, 11.8]], "sites_fractional": [["Hf", 0.1897, 0.2687, 0.4502], ["O", 0.1981, 0.2514, 0.6217], ["O", 0.9991, 0.7859, 0.7801], ["Hf", 0.9246, 0.8814, 0.1512], ["O", 0.0878, 0.5143, 0.7651], ["O", 0.8635, 0.487, 0.3817], ["O", 0.7937, 0.4308, 0.9198], ["O", 0.4368, 0.0584, 0.6791], ["O", 0.4605, 0.2321, 0.2343], ["O", 0.5647, 0.9825, 0.0789], ["O", 0.5655, 0.2187, 0.4508], ["O", 0.6553, 0.3347, 0.3009], ["O", 0.2533, 0.8476, 0.3685], ["O", 0.3424, 0.3267, 0.4203], ["Nb", 0.7084, 0.1929, 0.3459], ["Hf", 0.6373, 0.1438, 0.0437], ["O", 0.923, 0.3172, 0.1732], ["O", 0.4311, 0.9506, 0.8792], ["Hf", 0.5561, 0.0655, 0.5451], ["Nb", 0.4922, 0.3503, 0.3607], ["O", 0.9037, 0.8323, 0.9662], ["Hf", 0.4508, 0.1413, 0.8293], ["Nb", 0.7305, 0.5504, 0.8401], ["O", 0.4192, 0.6828, 0.2832], ["O", 0.7919, 0.5073, 0.1451], ["O", 0.4848, 0.7415, 0.0227], ["O", 0.8564, 0.2406, 0.3816], ["Nb", 0.4315, 0.3151, 0.1065], ["O", 0.9257, 0.693, 0.1471], ["O", 0.8675, 0.6099, 0.7676], ["O", 0.0562, 0.4696, 0.2367], ["O", 0.8472, 0.0827, 0.8174], ["Nb", 0.1877, 0.2406, 0.7786], ["Hf", 0.9484, 0.1254, 0.9539], ["O", 0.6176, 0.3119, 0.077], ["O", 0.7946, 0.794, 0.4972], ["O", 0.2704, 0.3166, 0.1119], ["O", 0.2188, 0.8547, 0.8447], ["Nb", 0.8307, 0.6325, 0.4535], ["Hf", 0.755, 0.6658, 0.1358], ["O", 0.0438, 0.2202, 0.8166], ["Hf", 0.5697, 0.6465, 0.3609], ["Nb", 0.9556, 0.369, 0.3368], ["Nb", 0.5439, 0.8786, 0.969], ["O", 0.4438, 0.4448, 0.2193], ["O", 0.4451, 0.461, 0.0075], ["Hf", 0.4338, 0.6004, 0.1201], ["O", 0.0567, 0.9977, 0.9052], ["O", 0.752, 0.6782, 0.3162], ["Nb", 0.069, 0.8473, 0.9307], ["Nb", 0.1684, 0.5278, 0.8986], ["Hf", 0.8222, 0.7799, 0.824], ["Nb", 0.7224, 0.023, 0.756], ["O", 0.1035, 0.6826, 0.2978], ["O", 0.1044, 0.4633, 0.0359], ["O", 0.4894, 0.6859, 0.5389], ["O", 0.0703, 0.2186, 0.0351], ["O", 0.7051, 0.1288, 0.2047], ["O", 0.1933, 0.6927, 0.6442], ["O", 0.6151, 0.0946, 0.8721], ["O", 0.446, 0.2961, 0.7799], ["O", 0.312, 0.5844, 0.8872], ["O", 0.2745, 0.1126, 0.8231], ["O", 0.3906, 0.7881, 0.7019], ["O", 0.7935, 0.2006, 0.9975], ["O", 0.805, 0.8931, 0.7039], ["O", 0.9094, 0.9077, 0.3155], ["Nb", 0.1092, 0.325, 0.138], ["O", 0.4601, 0.1885, 0.0012], ["O", 0.6841, 0.0331, 0.4154], ["O", 0.6976, 0.599, 0.522], ["O", 0.2464, 0.3734, 0.8564], ["O", 0.1002, 0.6612, 0.9611], ["O", 0.75, 0.8441, 0.1735], ["O", 0.1136, 0.2641, 0.2867], ["O", 0.9673, 0.6344, 0.5357], ["O", 0.5916, 0.6211, 0.1856], ["O", 0.678, 0.6994, 0.7413], ["O", 0.6792, 0.8817, 0.8839], ["O", 0.2598, 0.6272, 0.1606], ["O", 0.7331, 0.6592, 0.957], ["O", 0.2369, 0.9474, 0.6131], ["Hf", 0.783, 0.3601, 0.0767], ["Nb", 0.3442, 0.6492, 0.6046], ["O", 0.0889, 0.8405, 0.0892], ["O", 0.1867, 0.0999, 0.4242], ["O", 0.4176, 0.0159, 0.4471], ["O", 0.5984, 0.8066, 0.4066], ["Hf", 0.6417, 0.7673, 0.5906], ["O", 0.5265, 0.489, 0.4202], ["Hf", 0.0758, 0.6163, 0.14], ["Hf", 0.7472, 0.882, 0.3492], ["Nb", 0.2713, 0.9769, 0.4618], ["Hf", 0.034, 0.652, 0.6854], ["O", 0.3715, 0.5183, 0.6774], ["O", 0.0518, 0.3667, 0.4632], ["O", 0.9191, 0.0321, 0.0873], ["O", 0.5863, 0.4956, 0.8061], ["Hf", 0.4241, 0.4529, 0.8309], ["O", 0.6023, 0.9237, 0.6284], ["O", 0.6796, 0.1288, 0.6479], ["Nb", 0.3234, 0.9176, 0.7513], ["Nb", 0.2562, 0.6927, 0.3243], ["O", 0.282, 0.6089, 0.4551]]}, "structure_after_r2scan": {"lattice_angstrom": [[11.46, -0.114, 0.255], [-0.114, 11.746, 0.395], [0.255, 0.395, 11.692]], "sites_fractional": [["Hf", 0.1867, 0.2338, 0.4735], ["O", 0.2276, 0.2418, 0.6365], ["O", 0.006, 0.8039, 0.7495], ["Hf", 0.9096, 0.8859, 0.1085], ["O", 0.0877, 0.5205, 0.7891], ["O", 0.8781, 0.4903, 0.4051], ["O", 0.7365, 0.5013, 0.9898], ["O", 0.4006, 0.0489, 0.6795], ["O", 0.4679, 0.2194, 0.2452], ["O", 0.5733, 0.984, 0.0801], ["O", 0.5728, 0.2279, 0.45], ["O", 0.6696, 0.3396, 0.2784], ["O", 0.2517, 0.8438, 0.3301], ["O", 0.3348, 0.3138, 0.4235], ["Nb", 0.718, 0.2021, 0.3575], ["Hf", 0.6938, 0.1223, 0.0575], ["O", 0.8871, 0.2908, 0.2345], ["O", 0.4787, 0.9336, 0.8625], ["Hf", 0.5335, 0.0696, 0.5455], ["Nb", 0.4802, 0.3511, 0.3508], ["O", 0.9127, 0.8351, 0.9365], ["Hf", 0.4645, 0.1295, 0.8341], ["Nb", 0.7134, 0.5834, 0.8487], ["O", 0.4082, 0.6684, 0.2575], ["O", 0.8713, 0.5117, 0.1489], ["O", 0.4807, 0.7459, 0.0341], ["O", 0.8401, 0.2397, 0.4451], ["Nb", 0.4475, 0.2876, 0.1008], ["O", 0.922, 0.7153, 0.1346], ["O", 0.8645, 0.6185, 0.7843], ["O", 0.064, 0.4375, 0.2577], ["O", 0.8512, 0.1621, 0.7959], ["Nb", 0.2238, 0.2508, 0.7937], ["Hf", 0.959, 0.1612, 0.9371], ["O", 0.6244, 0.2782, 0.0799], ["O", 0.77, 0.8076, 0.4771], ["O", 0.2703, 0.2992, 0.127], ["O", 0.2409, 0.8668, 0.8197], ["Nb", 0.8288, 0.6444, 0.4454], ["Hf", 0.7576, 0.6439, 0.1156], ["O", 0.0678, 0.2589, 0.8325], ["Hf", 0.5607, 0.6462, 0.3331], ["Nb", 0.9565, 0.3601, 0.374], ["Nb", 0.5947, 0.8579, 0.0008], ["O", 0.43, 0.4322, 0.2147], ["O", 0.468, 0.4363, 0.0037], ["Hf", 0.4158, 0.5836, 0.1], ["O", 0.0441, 0.0238, 0.8583], ["O", 0.7467, 0.6577, 0.2996], ["Nb", 0.0806, 0.8788, 0.8944], ["Nb", 0.1668, 0.5296, 0.9215], ["Hf", 0.824, 0.8165, 0.7944], ["Nb", 0.7345, 0.0664, 0.7672], ["O", 0.08, 0.6644, 0.2956], ["O", 0.0894, 0.4406, 0.0462], ["O", 0.4871, 0.6752, 0.5061], ["O", 0.0599, 0.19, 0.0708], ["O", 0.7167, 0.0938, 0.2367], ["O", 0.193, 0.6857, 0.6531], ["O", 0.6325, 0.1263, 0.8963], ["O", 0.4308, 0.2893, 0.7801], ["O", 0.3286, 0.5798, 0.9273], ["O", 0.2817, 0.1202, 0.8583], ["O", 0.4292, 0.7352, 0.713], ["O", 0.8311, 0.2553, 0.0114], ["O", 0.8141, 0.9544, 0.6867], ["O", 0.8807, 0.9103, 0.2721], ["Nb", 0.1152, 0.2985, 0.1619], ["O", 0.4362, 0.1749, 0.0015], ["O", 0.6854, 0.0432, 0.4484], ["O", 0.7059, 0.6004, 0.536], ["O", 0.2575, 0.3842, 0.8782], ["O", 0.0958, 0.6586, 0.9787], ["O", 0.7219, 0.8246, 0.113], ["O", 0.1051, 0.2323, 0.3144], ["O", 0.959, 0.6572, 0.539], ["O", 0.5919, 0.5943, 0.1642], ["O", 0.6837, 0.7284, 0.7298], ["O", 0.709, 0.9246, 0.8756], ["O", 0.2399, 0.6028, 0.1583], ["O", 0.7032, 0.7104, 0.9444], ["O", 0.3118, 0.8643, 0.5749], ["Hf", 0.7768, 0.3673, 0.1226], ["Nb", 0.3412, 0.6475, 0.6019], ["O", 0.0825, 0.894, 0.0517], ["O", 0.1773, 0.0607, 0.473], ["O", 0.419, 0.0327, 0.4217], ["O", 0.5864, 0.8156, 0.358], ["Hf", 0.619, 0.7613, 0.5753], ["O", 0.5368, 0.484, 0.4049], ["Hf", 0.0415, 0.589, 0.1488], ["Hf", 0.7228, 0.921, 0.3378], ["Nb", 0.2834, 0.949, 0.444], ["Hf", 0.0266, 0.652, 0.6901], ["O", 0.3605, 0.5116, 0.6799], ["O", 0.0534, 0.3374, 0.4973], ["O", 0.8486, 0.0377, 0.0312], ["O", 0.5916, 0.5073, 0.7883], ["Hf", 0.4261, 0.4489, 0.8331], ["O", 0.552, 0.909, 0.6119], ["O", 0.6117, 0.1331, 0.683], ["Nb", 0.3864, 0.8885, 0.7414], ["Nb", 0.2407, 0.6832, 0.3092], ["O", 0.2689, 0.6146, 0.4513]]}, "notes_on_the_results": {"why_null": "Values of dielectric_dependent_pbe0_with_vibrations that aren't known to be sound are left out."}, "run_times": ["r²SCAN and HSE06 on the channel's crystal in our DFT code (8 atoms): 120 s on 16 vCPUs (Intel Xeon).", "melt and quench of the insulator on the channel with PET-MAD, 10 runs (221 atoms): 998 to 1,683 s each on 16 vCPUs (AMD EPYC).", "r²SCAN relaxation of the stack in our DFT code, 10 runs (221 atoms): 234 to 936 s each on 16 vCPUs (AMD EPYC, Intel Xeon).", "melt, quench and vibrations of the glass with PET-MAD, on its energy's gradient, 6 runs (104 atoms): 3,554 to 3,708 s each on 4 vCPUs (AMD EPYC).", "r²SCAN relaxation of the glass in our DFT code, 6 runs (104 atoms): 164 to 990 s each on 16 vCPUs (AMD EPYC, Intel Xeon).", "levels of the glass in our DFT code, once with HSE06 and twice with dielectric-dependent PBE0, 6 runs (104 atoms): 339 to 436 s each on 16 vCPUs (AMD EPYC)."]}